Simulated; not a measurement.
{"formula": "SrCoRuSi2", "space_group": "I-4m2", "property": "optical response and colour of a metal", "method": {"name": "r²SCAN", "program": "dft", "known_error": "In our tests on 21 metals, its reflectance near 633 nm missed the measured one by 4 percentage points in the median, but by 19 to 28 in copper, TiN and AuAl₂, and in an earlier test by 38 in VN."}, "notes": ["The spectrum is that of independent particles, without local fields or spin–orbit coupling. The free electrons' damping isn't calculated, but taken as 0.1 eV. The transitions between bands are smeared by 0.1 eV, and their lifetimes, which would smooth peaks and dips, are left out.", "A reflectance is a flat surface's at normal incidence, and the colour is that of its mirror reflection in daylight. They and ε are means over polarisations. The film is free-standing and has that mean ε, and the sunlight is AM1.5G. The sphere is far smaller than the wavelength, and a value for a range is a mean over photon energy. The dip is the lowest clear local minimum from 390 to 750 nm, and its place is only rough.", "The lowest plasmon is taken as the first energy at which ε₁ rises through zero with an ε₂ under 2, or under 5 if that zero is sharp. The strongest peak of energy loss can lie far higher. Over 8 eV ε₁ often grazes zero, so the plasmon can be many eV wide, and another zero could have counted. Its energy hasn't been tested against measurement.", "The remaining notes are on the crystal's structure and ground state.", "r²SCAN puts the magnetic metals Cr, Fe and Co too low in energy beside many of their compounds, so one that has been made can seem unstable, most of all where that element is among its competing phases."], "values": {"unscreened_plasma_energy_of_free_electrons_eV": 3.6, "least_unscreened_plasma_energy_over_polarisations_eV": 3.06, "polarisation_of_plasmon_and_onset": "along c", "lowest_plasmon_eV": 14.98, "interband_onset_eV": null, "reflectance_percent": {"450 nm": 38, "550 nm": 42, "633 nm": 43, "650 nm": 42}, "permittivity_at_633_nm": {"ε1": 3.8, "ε2": 13}, "dip_in_reflectance": {"wavelength_nm": 470, "reflectance_percent": 37}, "interband_ε2": {"0.5 eV": 31, "0.75 eV": 18, "1 eV": 20, "1.25 eV": 20, "1.5 eV": 16, "2 eV": 13, "3 eV": 13, "5 eV": 7.1}, "colour_CIELAB": {"L*": 71, "a*": 2, "b*": 3, "C*": 4}, "sunlight_absorbed_by_an_opaque_piece_percent": 52, "daylight_through_a_10_nm_film_percent": 35, "width_of_hyperbolic_range_eV": 0.0, "absorption_of_a_small_sphere_in_water_um2_per_um3": {"400 to 700 nm": 16, "700 to 1350 nm": 8.4}, "mean_interband_ε2_from_800_to_2500_nm": 20}, "structure": {"cell": {"a": 4.078, "c": 10.5}, "sites": [["Sr", "2a", 0, 0, 0], ["Co", "2c", 0, 0.5, 0.25], ["Ru", "2d", 0, 0.5, 0.75], ["Si", "4e", 0, 0, 0.3536]], "relaxed_in": "r²SCAN", "starting_structure": "a calculated one from the Alexandria database"}, "ground_state": {"method": "r²SCAN", "program": "dft", "energy_above_hull_meV_per_atom": 19, "magnetic_order": "none"}, "notes_on_the_results": {"notes": ["The free electrons' plasma energy is 3.60 eV (3.1 across c and 4.5 along c). The plasmon is given for light polarised along c, where the crystal conducts best. That polarisation's ε₁ first rises through zero at 1.57 eV, but with an ε₂ of 6.6 that is too damped to count as a plasmon. The lowest zero that is sharp, or has little loss, is the plasmon at 14.98 eV.", "Up to 8 eV, the mean ε₂ of the transitions between bands has a local peak of 33 at 0.5 eV. For light polarised along c, the ε₂ of the transitions between bands is already over 1 at 0.3 eV, the lowest energy that is looked at, so no onset is given. A clear window, in which it stays under 1 just above the plasmon, is looked for only where the plasmon lies under 5 eV.", "At 633 nm, by axis, ε is 2.6 + 15i across c and 6.3 + 9.5i along c. Depending on the polarisation, it reflects 46% across c and 35% along c, a contrast of 11 points.", "The absorption of a small sphere of it in water has no strong, clear peak between 0.5 and 5 eV, but rises to 70 μm² per μm³ by 5 eV. The sphere's plasmon needs ε₁ near −3.5 and a small ε₂.", "From 3.56 eV to 4.89 eV, ε₁ is negative for one polarisation and positive for another, and that is the widest of several such stretches. But to count as hyperbolic it has to be larger in size than ε₂ in both, and no such range is 0.05 eV wide. Within that stretch it comes nearest at 3.76 eV, where ε is −2.8 + 8.9i across c and 5.3 + 7.4i along c."]}, "run_times": {"this_property": ["r²SCAN single point with independent-particle optics (5 atoms, 864 k-points, 69 bands, k·p interpolation between the k-points): 57 s on 4 vCPUs (AMD EPYC)."]}}